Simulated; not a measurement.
{"formula": "C7H6Cl2N2S", "space_group": "P-1", "property": "electric field gradients and quadrupole couplings", "method": {"name": "r²SCAN+rVV10", "program": "dft", "known_error": "In our tests on 74 crystals, 83 quadrupole couplings of various elements lay typically 10% from the measured ones, and within 25% four times in five, though small ones can be far off."}, "notes": ["The gradients are for atoms at rest. Vzz is the tensor's principal value of largest size. A coupling is the size of eQVzz/h, for the isotope's tabulated quadrupole moment Q (Stone, IAEA, INDC(NDS)-0833, 2021). A site's number counts its element's sites in the structure's order.", "Our tests had no ²H, and no ¹⁴N in a molecule. Where water or a CH₃, NH₃ or NH₄ group turns, a measured coupling is an average, and can be far smaller.", "The remaining notes are on the crystal's structure and ground state.", "In a crystal of molecules, the gap in r²SCAN+rVV10 was typically 35 to 45% narrower than by G₀W₀ in our tests."], "caution": "Some of these results are doubtful; see the notes after them.", "structure": {"cell": {"a": 5.628, "b": 8.439, "c": 9.503, "alpha": 106.07, "beta": 97.28, "gamma": 92.86}, "sites": [["C", "2i", 0.048, 0.4341, 0.259], ["C", "2i", 0.1051, 0.8037, 0.0101], ["C", "2i", 0.1053, 0.2994, 0.0087], ["C", "2i", 0.1601, 0.6701, 0.7592], ["C", "2i", 0.1798, 0.4189, 0.1431], ["C", "2i", 0.2381, 0.7882, 0.8943], ["C", "2i", 0.3665, 0.7704, 0.5834], ["H", "2i", 0.1066, 0.5272, 0.3634], ["H", "2i", 0.1281, 0.9268, 0.6787], ["H", "2i", 0.3171, 1.0065, 0.5783], ["H", "2i", 0.3417, 0.4998, 0.1564], ["H", "2i", 0.3603, 0.5361, 0.6019], ["H", "2i", 0.4033, 0.8665, 0.9095], ["N", "2i", 0.2584, 0.9097, 0.6133], ["N", "2i", 0.3004, 0.6505, 0.643], ["S", "2i", 0.4173, 0.2593, 0.5294], ["Cl", "2i", 0.2074, 0.9491, 0.1776], ["Cl", "2i", 0.2747, 0.2796, 0.8668]], "relaxed_in": "r²SCAN+rVV10", "starting_structure": "a measured one from the Crystallography Open Database"}, "values": {"sites": {"C1": {"Vzz_1e21_V_per_m2": 2.8, "asymmetry": 0.1}, "C2": {"Vzz_1e21_V_per_m2": -2.89, "asymmetry": 0.95}, "C3": {"Vzz_1e21_V_per_m2": -2.88, "asymmetry": 0.92}, "C4": {"Vzz_1e21_V_per_m2": -2.62, "asymmetry": 0.14}, "C5": {"Vzz_1e21_V_per_m2": 2.64, "asymmetry": 0.33}, "C6": {"Vzz_1e21_V_per_m2": 2.16, "asymmetry": 0.21}, "C7": {"Vzz_1e21_V_per_m2": 2.82, "asymmetry": 0.48}, "H1": {"Vzz_1e21_V_per_m2": 2.89, "asymmetry": 0.06, "isotope": "2H", "quadrupole_coupling_size_MHz": 0.2, "highest_NQR_line_MHz": 0.153}, "H2": {"Vzz_1e21_V_per_m2": 3.59, "asymmetry": 0.17, "isotope": "2H", "quadrupole_coupling_size_MHz": 0.248, "highest_NQR_line_MHz": 0.197}, "H3": {"Vzz_1e21_V_per_m2": 3.17, "asymmetry": 0.19, "isotope": "2H", "quadrupole_coupling_size_MHz": 0.219, "highest_NQR_line_MHz": 0.175}, "H4": {"Vzz_1e21_V_per_m2": 2.85, "asymmetry": 0.06, "isotope": "2H", "quadrupole_coupling_size_MHz": 0.197, "highest_NQR_line_MHz": 0.15}, "H5": {"Vzz_1e21_V_per_m2": 2.92, "asymmetry": 0.23, "isotope": "2H", "quadrupole_coupling_size_MHz": 0.202, "highest_NQR_line_MHz": 0.163}, "H6": {"Vzz_1e21_V_per_m2": 2.85, "asymmetry": 0.08, "isotope": "2H", "quadrupole_coupling_size_MHz": 0.197, "highest_NQR_line_MHz": 0.152}, "N1": {"Vzz_1e21_V_per_m2": -7.27, "asymmetry": 0.35, "isotope": "14N", "quadrupole_coupling_size_MHz": 3.59, "highest_NQR_line_MHz": 3.01}, "N2": {"Vzz_1e21_V_per_m2": -8.71, "asymmetry": 0.39, "isotope": "14N", "quadrupole_coupling_size_MHz": 4.3, "highest_NQR_line_MHz": 3.65}, "S": {"Vzz_1e21_V_per_m2": 21.6, "asymmetry": 0.42, "isotope": "33S", "quadrupole_coupling_size_MHz": 36.3, "highest_NQR_line_MHz": 18.7}, "Cl1": {"Vzz_1e21_V_per_m2": 35.9, "asymmetry": 0.1, "Vzz_axis": "towards a neighbouring C", "isotope": "35Cl", "quadrupole_coupling_size_MHz": 70.9, "highest_NQR_line_MHz": 35.5}, "Cl2": {"Vzz_1e21_V_per_m2": 35.9, "asymmetry": 0.12, "Vzz_axis": "towards a neighbouring C", "isotope": "35Cl", "quadrupole_coupling_size_MHz": 71.0, "highest_NQR_line_MHz": 35.6}}}, "ground_state": {"method": "r²SCAN+rVV10", "program": "dft", "energy_above_hull_meV_per_atom": 264, "magnetic_order": "none"}, "notes_on_the_results": {"notes": ["By Löwdin's projections, Cl1's p orbital along the axis of Vzz holds 1.26 electrons, and the two across it 1.93 each on average; Cl2's p orbital along the axis of Vzz holds 1.26 electrons, and the two across it 1.93 each on average. These counts move charge from anions to cations, so they compare only between sites with like neighbours, and to about 0.03 electron. In our tests such counts followed large changes of a gradient, but not always those of about 10%.", "Where the asymmetry is near 1, Vzz's sign and axis say little.", "The remaining notes are on the crystal's structure and ground state.", "Its volume ends 6% smaller than in the measured structure from which it began. The calculation leaves out thermal and zero-point expansion."]}, "run_times": {"this_property": ["r²SCAN+rVV10 single point with electric field gradients (36 atoms, 96 k-points): 20 s on 16 vCPUs (AMD EPYC).", "r²SCAN+rVV10 single point (36 atoms, 96 k-points): 24 s on 16 vCPUs (AMD EPYC).", "Together these used 12 vCPU-minutes."]}}